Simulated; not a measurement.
{"formula": "Sr2Co2O5", "space_group": "Ima2", "property": "optical response and colour of a metal", "method": {"name": "r²SCAN+U (U = 2.3 eV on Co)", "program": "dft", "known_error": "In our tests on 21 metals, its reflectance near 633 nm missed the measured one by 4 percentage points in the median, but by 19 to 28 in copper, TiN and AuAl₂, and in an earlier test by 38 in VN."}, "notes": ["The spectrum is that of independent particles, without local fields or spin–orbit coupling. The free electrons' damping isn't calculated, but taken as 0.1 eV. The transitions between bands are smeared by 0.1 eV, and their lifetimes, which would smooth peaks and dips, are left out.", "A reflectance is a flat surface's at normal incidence, and the colour is that of its mirror reflection in daylight. They and ε are means over polarisations. The film is free-standing and has that mean ε, and the sunlight is AM1.5G. The sphere is far smaller than the wavelength, and a value for a range is a mean over photon energy.", "These are the figures of the magnetic order that is given, and can change much with that order. The plasma energy and colour can be far off if the moments are false.", "The lowest plasmon is taken as the first energy at which ε₁ rises through zero with an ε₂ under 2, or under 5 if that zero is sharp. The strongest peak of energy loss can lie far higher.", "The remaining notes are on the crystal's structure and ground state.", "A real form can lie above another if it is made at high pressure or temperature. DFT can also misrank two forms, as r²SCAN puts rutile above anatase, and hcp Co above bcc.", "r²SCAN+U can choose the wrong magnetic order, or give one to a crystal that really has none."], "caution": "The crystal's structure or ground state is in some doubt; see the notes after the results.", "values": {"unscreened_plasma_energy_of_free_electrons_eV": 1.47, "least_unscreened_plasma_energy_over_polarisations_eV": 0.26, "polarisation_of_plasmon_and_onset": "along b", "lowest_plasmon_eV": 0.69, "interband_onset_eV": null, "width_of_clear_window_above_plasmon_eV": 0.04, "reflectance_percent": {"450 nm": 23, "550 nm": 21, "633 nm": 18, "650 nm": 17}, "permittivity_at_633_nm": {"ε1": 5.9, "ε2": 1.5}, "interband_ε2": {"0.5 eV": 1.3, "0.75 eV": 0.9, "1 eV": 1.9, "1.25 eV": 2.3, "1.5 eV": 1.7, "2 eV": 1.7, "3 eV": 3.8, "5 eV": 1.6}, "colour_CIELAB": {"L*": 53, "a*": -2, "b*": -3, "C*": 4}, "sunlight_absorbed_by_an_opaque_piece_percent": 81, "daylight_through_a_10_nm_film_percent": 72, "width_of_hyperbolic_range_eV": 0.33, "absorption_of_a_small_sphere_in_water_um2_per_um3": {"400 to 700 nm": 9.8, "700 to 1350 nm": 4.4}, "mean_interband_ε2_from_800_to_2500_nm": 1.7}, "structure": {"cell": {"a": 16.097, "b": 5.471, "c": 5.367}, "sites": [["Sr", "8c", 0.1098, 0.0094, 0], ["Co", "4a", 0, 0, 0.4979], ["Co", "4b", 0.25, 0.5624, 0.0354], ["O", "4b", 0.25, 0.6185, 0.3901], ["O", "8c", 0.0043, 0.7486, 0.2494], ["O", "8c", 0.1436, 0.0311, 0.4878]], "relaxed_in": "r²SCAN+U (U = 2.3 eV on Co)", "starting_structure": "a measured one from the Crystallography Open Database"}, "ground_state": {"method": "r²SCAN+U", "program": "dft", "energy_above_hull_meV_per_atom": 28, "magnetic_order": "ferrimagnetic", "kind_of_order_is_decided_in_this_method": false}, "notes_on_the_results": {"notes": ["The free electrons' plasma energy is 1.47 eV (0.3 along a, 1.8 along b and 1.8 along c). The plasmon is given for light polarised along b, where the crystal conducts best. With the transitions between bands, the lowest plasmon lies at 0.69 eV, where that polarisation's ε₁ rises through zero and ε₂, with the free electrons' part, is 1.8. By axis, the lowest plasmons are: none under 8 eV (a zero at 4.79 eV is too damped) along a, 0.69 eV along b and 0.72 eV along c.", "Up to 8 eV, the mean ε₂ of the transitions between bands has local peaks of 2.3 at 1.2 eV and 5.3 at 3.4 eV. For light polarised along b, the ε₂ of the transitions between bands is already over 1 at 0.3 eV, the lowest energy that is looked at, so no onset is given. But it falls under 1 higher up. Counting only energies below 5 eV, it stays there longest from 0.49 eV, and that stretch ends at 0.73 eV. It stays under 1 from the plasmon up to 0.73 eV, which is a clear window of 0.04 eV, less than the transitions are smeared by.", "At 633 nm, depending on the polarisation, it reflects 20% along a, 18% along b and 17% along c, a contrast of 2 points by the unrounded values.", "Between 0.5 and 5 eV, a small sphere of it in water absorbs with its most prominent peak at 4.76 eV, where its cross-section for each volume is 37 μm² per μm³ and ε is −0.09 + 3.2i for the polarisation that absorbs most. The sphere's plasmon needs ε₁ near −3.5 and a small ε₂.", "From 0.3 eV, the lowest energy that is looked at, to 0.63 eV the crystal is hyperbolic: ε₁ is negative for one polarisation and positive for another, and in both larger in size than ε₂. The loss matters least at 0.40 eV, where ε is 5.4 + 2.0i along a, −14 + 6.5i along b and −15 + 7.3i along c. Its upper end is set by the negative ε₁, and just beyond it ε is −1.9 + 2.0i along c.", "The remaining notes are on the crystal's structure and ground state.", "Another structure of this formula, one from the Materials Project in space group Pnma, lies 26 meV per atom below the crystal.", "The magnetic order is undecided, since the lowest states are too close to rank with confidence.", "The crystal comes out as a metal with its U, which suits insulators: a U favours moments, and an order of charges or orbitals that would open a gap can be missed."]}, "run_times": {"this_property": ["r²SCAN+U single point with independent-particle optics (18 atoms, 392 k-points, 115 empty bands, spin-polarised): 4.7 h on 16 vCPUs (AMD EPYC)."]}}